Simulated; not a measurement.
{"material": "amorphous Si₆₅Al₃₅ oxide", "family": "silicate glasses and oxynitrides", "design": {"base": "Al", "second": "Si", "second_percent": 65, "third": null, "third_percent": 0, "fourth": null, "fourth_percent": 0, "nitrogen": 0}, "nominal_atomic_percent": {"Al": 12.39, "O": 64.6, "Si": 23.01}, "method": "One cell of this glass, which learned potentials quenched from the melt and DFT then relaxed. One cell's values scatter about the glass's. Springs kept the hot anions from pairing. So fast a quench leaves more disorder than a real glass has, and the composition may really crystallise or unmix. VASP then calculated the cells in r²SCAN+rVV10 at one k-point, without spin. A cell counts as relaxed if no force is over 0.15 eV/Å. A learned potential proposes how the ions follow a strain or a field, and directions in which it slides are pinned. That can leave one cell's modulus a fifth too high. The moduli are Voigt's averages, an upper bound. Neighbours are counted within 1.32 times the cation's usual distance to its three nearest anions, and their means are over the cations. The mean bond length averages each kind of bond's median. The formation energy is from the elements' crystals and molecules, whose runs had their own cutoff and k-meshes, with no correction. The electrons' responses are plain r²SCAN's. The spectrum is of independent electrons on a finer mesh, with the empty bands raised by HSE06's shift. Tauc's line is fitted where α is 30,000 to 200,000 per cm, and no gap is given where it ends well below the cells' lowest transitions. The index is at 633 nm, from ε∞ in a finite field, with that spectrum's dispersion.", "check_against_measurements": {"summary": "Against measurements on dense films and bulk glasses of oxides and oxynitrides, this method's mean error, and its root-mean-square error in a change, were: density 1% low and 5% (45 cases); Young's modulus 18% low and 21% (29 cases); index 1% high and 3% (34 cases); dielectric constant κ 3% low and 37% (76 cases); Tauc gap 13% low and 23% (31 cases, and 1 with no value). Over amorphous materials of all sorts, they were 1% high and 2% for 50 bond lengths, and 1% high and 13% for 53 coordination numbers. No formation energy or thermal conductivity was compared.", "properties": {"density": {"bar": "met", "least_change_taken_as_resolved": "12%"}, "Young's modulus": {"bar": "missed, with an error in a change of 21% (23% among films), against a bar of 11% and 64% for predicting no change", "least_change_taken_as_resolved": "26%"}, "refractive index": {"bar": "missed, with an error in a change of 4.1% among films, against a bar of 3.5% and 19% for predicting no change", "least_change_taken_as_resolved": "7%"}, "dielectric constant κ": {"bar": "missed, with an error in a change of 37% (45% among films), against a bar of 15% and 90% for predicting no change", "least_change_taken_as_resolved": "57%"}, "Tauc gap": {"bar": "missed, with an error in a change of 23%, against a bar of 9% and 39% for predicting no change", "least_change_taken_as_resolved": "26%"}, "mean bond length": {"bar": "missed, with an error in a change of 2.7% among films, against a bar of 2% and 22% for predicting no change", "least_change_taken_as_resolved": "4%"}, "mean coordination number": {"bar": "missed, with an error in a change of 13% (15% among films), against a bar of 10% and 69% for predicting no change", "least_change_taken_as_resolved": "17%"}}}, "atoms_in_the_cell": {"Al": 12, "O": 64, "Si": 23}, "density_g_per_cm3": 2.307, "youngs_modulus_gpa": 71.676, "mean_coordination": 3.971, "mean_bond_length_angstrom": 1.658, "formation_energy_ev_per_atom": -2.991, "static_dielectric_constant": 4.334, "refractive_index": 1.494, "tauc_gap_ev": 6.421, "bulk_modulus_gpa": 48.755, "shear_modulus_gpa": 28.557, "electronic_dielectric_constant": 2.207, "hse06_gap_between_levels_at_gamma_ev": 5.457, "failures": [], "structure_from_the_learned_potential": {"cubic_cell_side_angstrom": 11.29, "positions_angstrom": {"Al": [[8.213, 6.011, 10.538], [2.445, 10.063, 0.935], [5.682, 9.221, 0.587], [7.424, 8.794, 9.303], [8.796, 8.698, 0.821], [2.533, 1.71, 1.51], [6.6, 6.317, 7.913], [8.821, 2.055, 1.962], [7.171, 5.528, 4.722], [3.096, 9.228, 3.83], [2.69, 6.666, 4.374], [4.319, 9.87, 9.726]], "O": [[3.175, 5.334, 1.147], [1.829, 5.676, 3.306], [1.539, 0.076, 7.701], [3.319, 4.29, 9.954], [7.573, 5.531, 9.04], [0.23, 1.662, 6.019], [6.412, 8.718, 3.719], [11.199, 3.791, 4.468], [2.169, 6.546, 8.655], [9.06, 2.651, 3.551], [4.497, 3.618, 6.365], [2.498, 2.33, 8.51], [9.704, 3.049, 0.428], [9.655, 3.507, 9.035], [10.065, 5.395, 10.761], [3.435, 5.911, 5.714], [3.861, 0.037, 8.987], [9.236, 8.073, 2.383], [4.714, 5.965, 7.984], [6.896, 7.966, 7.906], [0.785, 3.792, 9.832], [10.461, 8.251, 4.699], [5.315, 4.111, 0.305], [1.669, 9.354, 10.868], [11.03, 5.7, 8.265], [1.903, 8.261, 4.858], [8.576, 10.005, 9.043], [7.216, 2.583, 1.548], [4.747, 1.883, 4.385], [3.975, 10.611, 4.286], [10.083, 0.257, 7.504], [5.437, 7.76, 1.488], [8.755, 4.987, 4.77], [4.111, 10.005, 0.242], [6.251, 0.043, 3.18], [3.914, 0.84, 2.106], [1.365, 0.265, 1.413], [4.361, 6.493, 10.427], [2.451, 2.118, 11.135], [7.295, 9.717, 1.404], [6.191, 6.096, 3.48], [10.315, 9.242, 0.28], [0.549, 1.349, 3.508], [11.079, 10.08, 2.997], [2.261, 3.171, 2.395], [8.097, 7.765, 10.746], [3.698, 1.127, 6.611], [9.912, 0.732, 1.741], [11.111, 10.612, 9.588], [9.2, 1.074, 9.921], [2.315, 2.805, 5.057], [6.247, 5.558, 6.224], [3.882, 8.482, 8.773], [0.003, 7.943, 9.495], [7.69, 5.077, 0.597], [0.652, 4.694, 1.071], [4.075, 7.659, 3.796], [7.406, 2.972, 10.334], [0.505, 7.794, 6.93], [0.371, 10.253, 5.781], [2.394, 9.147, 2.331], [6.035, 9.443, 10.165], [8.601, 10.136, 3.78], [9.797, 4.854, 2.383]], "Si": [[8.956, 2.608, 10.18], [9.857, 9.104, 3.445], [0.016, 0.272, 2.397], [0.773, 2.421, 4.706], [0.234, 0.246, 6.775], [0.461, 8.665, 5.586], [1.98, 4.7, 2.045], [4.694, 0.522, 3.476], [3.702, 6.937, 9.002], [10.788, 4.592, 9.374], [7.156, 10.007, 3.078], [2.924, 0.849, 8.004], [9.701, 11.103, 9.012], [0.144, 9.281, 10.434], [10.364, 4.539, 0.92], [3.777, 2.354, 5.589], [0.655, 7.056, 8.343], [2.259, 3.077, 9.901], [4.083, 5.049, 11.152], [6.863, 3.691, 0.436], [4.584, 5.202, 6.496], [5.541, 7.509, 3.054], [9.718, 4.07, 3.843]]}}, "structure_relaxed_by_dft": {"cubic_cell_side_angstrom": 11.28, "positions_angstrom": {"Al": [[8.191, 6.008, 10.536], [2.454, 10.038, 0.929], [5.686, 9.207, 0.579], [7.425, 8.781, 9.288], [8.786, 8.69, 0.819], [2.528, 1.71, 1.504], [6.589, 6.306, 7.906], [8.813, 2.041, 1.957], [7.169, 5.517, 4.726], [3.098, 9.219, 3.83], [2.685, 6.667, 4.366], [4.322, 9.867, 9.72]], "O": [[3.166, 5.332, 1.147], [1.815, 5.679, 3.305], [1.542, 0.06, 7.685], [3.315, 4.288, 9.938], [7.546, 5.515, 9.046], [0.235, 1.657, 6.004], [6.415, 8.703, 3.715], [11.202, 3.785, 4.454], [2.156, 6.544, 8.65], [9.064, 2.641, 3.541], [4.491, 3.619, 6.372], [2.468, 2.327, 8.493], [9.686, 3.051, 0.425], [9.636, 3.505, 9.017], [10.038, 5.393, 10.746], [3.423, 5.913, 5.71], [3.85, 0.053, 9.005], [9.222, 8.054, 2.377], [4.704, 5.977, 7.976], [6.923, 7.947, 7.888], [0.776, 3.807, 9.818], [10.452, 8.228, 4.692], [5.305, 4.117, 0.31], [1.675, 9.325, 10.858], [10.998, 5.703, 8.247], [1.904, 8.259, 4.851], [8.587, 9.985, 9.056], [7.208, 2.565, 1.545], [4.763, 1.89, 4.389], [3.956, 10.618, 4.282], [10.079, 0.259, 7.509], [5.444, 7.748, 1.482], [8.752, 4.976, 4.781], [4.119, 9.993, 0.245], [6.244, 0.037, 3.181], [3.92, 0.865, 2.106], [1.382, 0.248, 1.404], [4.349, 6.497, 10.418], [2.423, 2.126, 11.123], [7.294, 9.706, 1.4], [6.183, 6.078, 3.486], [10.308, 9.23, 0.288], [0.569, 1.333, 3.498], [11.078, 10.057, 2.988], [2.235, 3.168, 2.392], [8.084, 7.759, 10.739], [3.707, 1.122, 6.614], [9.92, 0.733, 1.724], [11.115, 10.622, 9.605], [9.188, 1.074, 9.921], [2.326, 2.794, 5.048], [6.236, 5.557, 6.22], [3.878, 8.488, 8.759], [11.265, 7.945, 9.481], [7.682, 5.071, 0.608], [0.643, 4.701, 1.063], [4.074, 7.652, 3.789], [7.388, 2.97, 10.326], [0.506, 7.791, 6.92], [0.358, 10.243, 5.765], [2.403, 9.134, 2.329], [6.034, 9.426, 10.146], [8.604, 10.122, 3.777], [9.779, 4.854, 2.384]], "Si": [[8.938, 2.608, 10.168], [9.856, 9.085, 3.436], [0.031, 0.262, 2.385], [0.784, 2.415, 4.693], [0.233, 0.243, 6.763], [0.462, 8.655, 5.574], [1.966, 4.703, 2.044], [4.694, 0.533, 3.474], [3.69, 6.94, 8.992], [10.762, 4.596, 9.361], [7.156, 9.995, 3.077], [2.918, 0.846, 8.001], [9.7, 11.097, 9.018], [0.147, 9.272, 10.43], [10.346, 4.541, 0.919], [3.785, 2.351, 5.592], [0.642, 7.054, 8.333], [2.243, 3.083, 9.884], [4.074, 5.051, 11.141], [6.849, 3.684, 0.442], [4.574, 5.205, 6.493], [5.539, 7.494, 3.052], [9.714, 4.064, 3.843]]}}, "run_times": ["melt and quench on the learned potential PET-MAD-S 1.6, 3 runs (99 atoms): 3,892 to 4,091 s each on 4 vCPUs (AMD EPYC, Intel Xeon).", "r²SCAN+rVV10 relaxation in VASP, 6 runs (96 to 99 atoms): 202 to 366 s each on 16 vCPUs (AMD EPYC, Intel Xeon).", "r²SCAN response to a field in VASP, 4 runs (96 to 99 atoms): 764 to 1,531 s each on 16 vCPUs (AMD EPYC, Intel Xeon).", "r²SCAN+rVV10 force constants in VASP, 4 runs (96 to 99 atoms): 385 to 668 s each on 16 vCPUs (AMD EPYC, Intel Xeon).", "r²SCAN+rVV10 elastic constants in VASP, 6 runs (96 to 99 atoms): 527 to 1,109 s each on 16 vCPUs (AMD EPYC, Intel Xeon).", "HSE06 levels in VASP, 4 runs (96 to 99 atoms): 106 to 147 s each on 16 vCPUs (AMD EPYC, Intel Xeon).", "r²SCAN optical spectrum in VASP, 4 runs (96 to 99 atoms): 313 to 593 s each on 16 vCPUs (AMD EPYC, Intel Xeon).", "r²SCAN response to a field in VASP (again, by damped steps, as the Born charges had missed their sum rule) (99 atoms): 1,891 s on 16 vCPUs (AMD EPYC).", "melt and quench on the learned potential PET-MAD-S 1.6 (with VASP's single points, to correct its pressure), 3 runs (96 atoms): 5,797 to 6,787 s each on 4 vCPUs (AMD EPYC)."]}